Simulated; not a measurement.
{"material": "amorphous Zr₅₆Ti₃₃Si₁₁", "nominal_atomic_percent": {"Si": 11.0, "Ti": 33.0, "Zr": 56.0}, "how_its_cells_were_made": "The learned potential PET-MAD-S 1.6 cooled 6 melts of about 100 atoms (starting temperature 2200 to 2500 K) at 24 to 28 K/ps, with its pressure corrected to DFT's, to 45% of their starting temperature, and then to 300 K in a few ps. VASP, in r²SCAN at one k-point, without spin, then relaxed each glass's atoms and volume at 0 K. So fast a quench leaves more disorder than a real glass has, and the composition may really crystallise or unmix.", "cell": "Number 3 of 6. One cell's values scatter about the glass's.", "atoms_in_the_cell": {"Si": 11, "Ti": 33, "Zr": 56}, "structure": {"method": "A learned potential's quench, relaxed in r²SCAN by VASP.", "cubic_cell_side_angstrom": 12.641, "positions_angstrom": {"Si": [[9.37, 9.46, 7.09], [12.53, 10.1, 2.87], [0.21, 0.66, 1.41], [0.61, 6.16, 12.05], [1.16, 10.1, 11.45], [10.51, 0.38, 5.01], [0.2, 11.49, 7.53], [0.85, 5.99, 7.4], [1.43, 3.94, 3.23], [4.75, 3.03, 1.22], [4.31, 11.88, 7.87]], "Ti": [[2.49, 1.86, 1.97], [9.85, 3.52, 1.38], [7.65, 0.93, 5.93], [3.46, 5.99, 7.79], [1.4, 7.79, 9.68], [7.81, 5.17, 11.94], [7.25, 3.51, 4.75], [5.63, 10.15, 9.39], [3.18, 2.72, 11.69], [2.25, 1.89, 4.83], [4.03, 5.59, 10.84], [10.08, 1.96, 9.16], [9.1, 6.22, 1.45], [5.91, 3.33, 11.4], [12.06, 11.04, 0.4], [8.64, 2.75, 11.21], [11.84, 6.52, 9.49], [6.87, 6.13, 3.88], [11.53, 4.37, 7.93], [8.64, 9.97, 9.66], [7.16, 3.95, 1.96], [4.77, 6.67, 5.57], [9.32, 7.42, 8.72], [9.73, 10.9, 12.07], [2.3, 0.93, 8.56], [11.21, 7.22, 6.74], [9.44, 4.95, 3.81], [3.91, 10.67, 11.4], [8.31, 0.1, 10.28], [2.38, 11.82, 6.21], [3.99, 8.03, 9.31], [5.62, 4.32, 6.7], [12.18, 7.76, 4.03]], "Zr": [[6.88, 10.84, 11.99], [4.27, 4.26, 3.75], [1.68, 0.34, 11.63], [11.9, 12.08, 10.1], [10.01, 12.18, 7.65], [4.55, 0.3, 0.47], [7.26, 2.41, 8.43], [1.93, 6.34, 4.66], [5.18, 0.58, 10.14], [6.81, 8.25, 7.27], [7.29, 8.3, 1.72], [9.24, 7.94, 4.47], [6.09, 8.96, 4.32], [11.66, 8.37, 11.75], [11.54, 9.44, 8.89], [8.56, 10.96, 4.94], [4.16, 3.27, 9.06], [9.78, 2.86, 6.2], [1.55, 4.78, 9.86], [2.27, 10.59, 9.05], [6.28, 5.87, 9.26], [11.46, 10.26, 5.38], [4.04, 9.32, 6.73], [2.17, 3.7, 6.77], [0.46, 3.25, 0.24], [10.3, 9.02, 1.79], [2.63, 5.07, 1.0], [9.0, 4.7, 9.18], [10.82, 4.74, 11.53], [2.32, 9.46, 4.1], [7.09, 11.47, 7.7], [1.12, 8.76, 6.82], [2.09, 11.08, 1.32], [0.64, 12.42, 4.04], [4.79, 9.87, 1.46], [12.08, 4.77, 5.15], [5.5, 5.75, 0.7], [2.92, 7.93, 12.19], [10.41, 12.09, 2.41], [8.55, 1.53, 3.27], [8.78, 7.76, 11.53], [7.46, 1.21, 0.51], [10.69, 1.16, 12.38], [5.55, 11.64, 5.23], [3.55, 12.19, 3.43], [5.53, 1.57, 3.42], [4.75, 1.58, 6.61], [1.0, 8.09, 1.53], [12.48, 1.49, 6.69], [11.84, 2.31, 3.38], [5.81, 8.13, 11.37], [8.45, 5.68, 6.41], [11.99, 5.57, 1.98], [0.06, 2.43, 9.92], [4.08, 7.23, 2.72], [7.2, 11.42, 2.42]]}}, "density": {"method": "The volume that VASP's r²SCAN gave after the learned potential's quench.", "known_error": "Against 31 measured amorphous metals it was 3% high on average, and its root-mean-square error in a change was 9%.", "g_per_cm3": 5.75}, "resistivity": {"method": "Calculated by the Kubo–Greenwood formula, in r²SCAN without spin, by our plane-wave PAW DFT code, at 500 eV on a shifted 3×3×3 mesh. The formula's delta function is broadened to a half-width of 0.1 eV at 1/e of its height. The conductivity is averaged over the axes. The structure is VASP's relaxed one, with no thermal motion, so the temperature enters only by the Fermi function. Spin–orbit coupling, localisation beyond the cell, and a real sample's impurities, voids and surfaces are left out.", "known_error": "It narrowly missed our bar on 93 measured amorphous metals with under 40% of Mn, Fe and Co. It was about 10% low on average, and the root-mean-square error of the logarithm was 26% (32% among films), against 53% for one constant. By a split made afterwards, the 71 that are based on transition metals give 21% against 28%, with 83% of clearly different pairs in the right order, where our bar is 85%. All ten that measure over 300 µΩ cm came out at 0.4 to 0.7 of that. Only one of the 93 held nitrogen, and none was a boride or phosphide of an early transition metal.", "cautions": ["Some of these results are doubtful; see the notes after them."], "at_300_k_microohm_cm": 171.0, "at_other_broadenings_microohm_cm": {"0.05 eV": 169.0, "0.2 eV": 169.0, "0.4 eV": 161.0}, "notes_on_the_results": {"cautions": ["In this cell, the program found no broadening at which the conductivity is level at 300 K.", "Among the checked alloys that were calculated at 100 to 200 µΩ cm, one constant did as well as this method (22%), so a small difference from another such alloy may not be real."]}}, "density_of_states": {"method": "Our sums over the same levels, in r²SCAN without spin, by our plane-wave PAW DFT code, each broadened by exp(−x²/s²) with s = 0.15 eV, and counting both spins.", "known_error": "It wasn't checked against measurements. A measured Sommerfeld coefficient is larger than the bare one, by the electrons' coupling to vibrations and spins.", "at_the_fermi_level_per_ev_and_atom": 1.1}, "run_times": ["r²SCAN ground state and Kubo–Greenwood sums in our DFT code (100 atoms): 318 s on 16 vCPUs (AMD EPYC)."]}